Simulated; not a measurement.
{"formula": "IrAsBr2", "space_group": "P3m1", "property": "Mössbauer parameters", "of": {"nucleus": "193Ir"}, "method": {"name": "r²SCAN+rVV10", "program": "dft", "known_error": "These runs use's own PAW data, which differ from the ground state's."}, "notes": ["Spin–orbit coupling is left out, which can move the gradients at and beside Ir. In our tests it moved some heavy elements' by next to nothing, and Bi's in Bi₂Se₃ by over half.", "The remaining notes are on the crystal's structure and ground state.", "In our tests on compounds of Rh, Ir, Pd, Pt or Au with oxygen or a halogen, the gap in r²SCAN+rVV10 was typically 30 to 50% narrower than HSE06's, which may itself be too wide.", "With spin–orbit coupling a gap in r²SCAN+rVV10 is usually too narrow, so it needn't be nearer the real one than the gap without."], "structure": {"cell": {"a": 3.712, "c": 7.999}, "sites": [["Ir", "1a", 0, 0, 0], ["As", "1b", "1/3", "2/3", 0.1309], ["Br", "1b", "1/3", "2/3", 0.4208], ["Br", "1c", "2/3", "1/3", 0.7985]], "relaxed_in": "r²SCAN+rVV10", "starting_structure": "a calculated one from the Alexandria database"}, "values": {"sites": {"Ir": {"isomer_shift_mm_per_s": -0.43, "quadrupole_splitting_mm_per_s": -0.06, "Vzz_1e21_V_per_m2": -0.4, "asymmetry": 0, "Vzz_axis": "along c"}}}, "ground_state": {"method": "r²SCAN+rVV10", "program": "dft", "energy_above_hull_meV_per_atom": 49, "magnetic_order": "none"}, "notes_on_the_results": {"notes": ["The parameters are for atoms at rest. Velocities are for the γ ray of 73 keV. The splitting has the sign of eQVzz, for the ground level's tabulated quadrupole moment Q of +751 mb (Stone, IAEA, INDC(NDS)-0833, 2021).", "By Löwdin's projections in the DFT code, Ir's d orbitals hold 8.02 electrons, and dxy + dx²−y² − (dxz + dyz)/2 − dz² is −0.01, with z along the axis of Vzz. These counts move charge from anions to cations, so they compare only between sites with like neighbours, and to about 0.03 electron. A positive imbalance makes Vzz more positive, but uneven p orbitals, which aren't counted, often outweigh it.", "The isomer shift is against Ir metal, from the density at the nucleus by a straight line that is fitted to the measured shifts of 7 sites. So few sites make the known error itself unsure, and five of them are complex ions, which we calculated in salts of our own choice."]}, "run_times": {"this_property": ["r²SCAN+rVV10 single point with electric field gradients (4 atoms, 500 k-points): 22 s on 4 vCPUs (Intel Xeon).", "r²SCAN+rVV10 single point (4 atoms, 500 k-points): 16 s on 4 vCPUs (Intel Xeon).", "Together these used 2.5 vCPU-minutes."]}}